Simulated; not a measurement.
{"formula": "Gd4B4O11F2", "space_group": "C2/c", "property": "orbital make-up of the electronic states", "method": {"name": "r²SCAN, with Löwdin's projections of the states", "program": "our DFT code", "known_error": "In our tests on 61 crystals, our DFT code and VASP agreed within 0.05 eV on a centre and 1 point on a share nine times in ten, but another choice of orbitals often changes a share by 10 to 60% of itself, and typically moves a centre by 0.1 eV, or by 0.3 for an early metal's d and 0.7 for a metal's p."}, "notes": ["Our DFT code projects the states on free atoms' orbitals, made orthogonal by Löwdin's method, and our own script averages over energy, so counts and shares are approximate.", "A shell's centre is the mean energy of the middle 80% of its filled states, over all its element's atoms, and its marks are the means around their 10% and 90% points. Its count includes its share of the bonds, so a formally empty shell has one too.", "What a shell has below the lowest energy that is counted, as in the 2s bands of N, O and F, is left out, so its count can be short.", "r²SCAN puts Gd's filled 4f states about 3 eV too high, and its empty ones too low.", "Energies are from the valence-band top, and states are counted down to −12 eV. A shell may have gaps between its marks, so its centre is a mean and needn't be a level. Weight in a distant band can pull a mark far out, and the centre too.", "The shares of the highest filled and the lowest empty state are means over any states that are degenerate with them. Those within 0.3 eV can differ, since a flatter band nearby can outweigh that state.", "The rest of the states lies in shells that aren't named, such as most elements' outer s, or in no orbital, as between the atoms. Most metals' empty p shells aren't projected on, so their neighbours' counts and shares take in part of that weight.", "The d shell of Gd is wide enough to take in part of the neighbours' states, so its weight in the filled states can be too high.", "These states are calculated without spin–orbit coupling, which would split Gd 4f.", "The remaining notes are on the crystal's structure and ground state.", "The gap in r²SCAN is typically 20 to 30% too narrow, by our tests.", "r²SCAN can choose the wrong magnetic order, or give one to a crystal that really has none."], "caution": "The crystal's structure or ground state is in some doubt; see the notes after the results.", "values": {"filled_shells": {"Gd 5d": {"electrons_per_atom": 1.1, "centre_eV": -3.03, "lower_mark_eV": -5.6, "upper_mark_eV": -0.8}, "Gd 4f": {"electrons_per_atom": 7.1, "centre_eV": -2.44, "lower_mark_eV": -2.8, "upper_mark_eV": -2.0}, "B 2p": {"electrons_per_atom": 1.0, "centre_eV": -4.83, "lower_mark_eV": -7.1, "upper_mark_eV": -2.5}, "O 2p": {"electrons_per_atom": 4.9, "centre_eV": -2.62, "lower_mark_eV": -5.9, "upper_mark_eV": -0.5}, "F 2p": {"electrons_per_atom": 5.6, "centre_eV": -3.65, "lower_mark_eV": -4.8, "upper_mark_eV": -2.2}}, "shares_within_0.3_eV_of_the_valence_band_top_percent": {"O 2p": 90, "Gd 5d": 4, "Gd 4f": 3, "F 2p": 1, "the rest": 2}, "shares_within_0.3_eV_of_the_conduction_band_bottom_percent": {"Gd 4f": 98, "Gd 5d": 1, "O 2p": 1, "the rest": 1}, "shares_of_the_highest_filled_state_percent": {"O 2p": 92, "Gd 4f": 3, "Gd 5d": 2, "F 2p": 1, "the rest": 2}, "shares_of_the_lowest_empty_state_percent": {"Gd 4f": 98, "Gd 5d": 1, "the rest": 1}}, "structure": {"cell": {"a": 13.598, "b": 4.638, "c": 13.734, "beta": 91.19}, "sites": [["Gd", "8f", 0.0591, 0.0208, 0.3705], ["Gd", "8f", 0.2202, 0.0181, 0.13], ["B", "8f", 0.0931, 0.4767, 0.214], ["B", "8f", 0.0955, 0.454, 0.5247], ["O", "4e", 0, 0.3467, 0.25], ["O", "8f", 0.0796, 0.1648, 0.535], ["O", "8f", 0.0877, 0.3686, 0.1057], ["O", "8f", 0.0989, 0.2206, 0.7246], ["O", "8f", 0.1144, 0.4402, 0.9343], ["O", "8f", 0.1742, 0.3153, 0.257], ["F", "8f", 0.2305, 0.0247, 0.4232]], "relaxed_in": "r²SCAN", "starting_structure": "a calculated one from the Materials Project"}, "ground_state": {"method": "r²SCAN", "program": "our DFT code", "energy_above_hull_meV_per_atom": 16, "magnetic_order": "antiferromagnetic", "kind_of_order_is_decided_in_this_method": false}, "notes_on_the_results": {"notes": ["The remaining notes are on the crystal's structure and ground state.", "The magnetic order is undecided, since the lowest states are too close to rank with confidence.", "The gap depends on the order: in r²SCAN and on the same k-points, another state, with a net moment of 7.0 μB per formula unit, has a gap that is 0.06 eV narrower."]}, "run_times": {"this_property": ["Our DFT code, r²SCAN single point with density of states (42 atoms, 108 k-points, 676-point k-mesh for the density of states, spin-polarised): 25 min on 16 vCPUs (AMD EPYC)."]}}